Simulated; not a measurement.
{"formula": "YCrO4", "space_group": "I4_122", "property": "refractive index and optical absorption", "method": {"name": "r²SCAN+U by independent particles, moved to HSE06's gap, without excitons, local fields, phonons or spin–orbit coupling", "program": "dft", "known_error": "We have no test on magnets, and in our tests on 54 other crystals with direct gaps over 1.2 eV, it missed the refractive index measured below the gap by 3% on average."}, "notes": ["HSE06 can hold up moments and open a false gap in a compound that is really a metal, as many with one d electron or a mixed valence are.", "The onsets share the error of HSE06's gap. In our tests on 44 magnetic insulators of 3d metals, HSE06 missed the measured gap, mostly an edge of absorption, by 0.7 eV on average, and was usually too wide.", "Coordinates of k are in the reciprocal axes of the conventional cell.", "The remaining notes are on the crystal's structure and ground state.", "r²SCAN+U can choose the wrong magnetic order, or give one to a crystal that really has none.", "With a U, an order of the d orbitals can distort a crystal far more than it really does."], "caution": "Some of these results are doubtful; see the notes after them.", "values": {"refractive_index_at_long_wavelengths": 2.15, "electronic_permittivity": 4.62, "refractive_index_at_589_nm": 2.52, "refractive_index_at_589_nm_by_polarisation": {"across c": 2.48, "along c": 2.59}, "birefringence_at_long_wavelengths": 0.166, "birefringence_at_589_nm": 0.111, "abbe_number": null, "onset_of_direct_absorption_at_1_per_μm_eV": 2.3, "onset_above_band_gap_eV": 0.32, "onset_of_direct_absorption_at_10_per_μm_eV": 2.34, "direct_absorption_at_589_nm_per_μm": 0, "efficiency_of_an_ideal_solar_cell_0.5_μm_thick_by_direct_absorption_percent": 9.4}, "structure": {"cell": {"a": 7.114, "c": 6.245}, "sites": [["Y", "4a", 0, 0, 0], ["Cr", "4b", 0, 0, 0.5], ["O", "16g", 0.0049, 0.6828, 0.9237]], "relaxed_in": "r²SCAN+U (U = 1 eV on Cr)", "starting_structure": "a measured one from the Crystallography Open Database"}, "ground_state": {"method": "r²SCAN+U", "program": "dft", "energy_above_hull_meV_per_atom": 0, "magnetic_order": "ferromagnetic"}, "notes_on_the_results": {"notes": ["Every transition is moved up by 1.68 eV, which makes the least direct gap 2.30 eV, as in HSE06. The band gap in HSE06 is 1.98 eV, and without phonons nothing is absorbed between the two.", "The transition across r²SCAN+U's least direct gap, at a point near k = (0.31, 0.31, 0.18), is weak: its Kane energy 2|p|²/m is 0.01 eV, as a mean over polarisations (0.02 across c and 0.00 along c). No transition at that point up to 3.0 eV higher has a mean Kane energy of 1 eV. But absorption is strong just above that gap, so the transition across the least direct gap doesn't describe the edge.", "Up to 9 eV, the mean ε₂, smoothed, has 5 peaks, of which the lowest in energy and the most prominent are 6.1 at 2.4 eV, 2.8 at 4.7 eV, 3.2 at 5.6 eV and 5.7 at 7.5 eV.", "The mean index doesn't rise from 656 nm to 486, where it is 2.36 and 1.09, so it has no Abbe number.", "Sunlight (AM1.5G) offers 15.1 mA/cm² above the band gap of 1.98 eV, of which a film 500 nm thick on a mirror, with no reflection at its front, absorbs 6.2. With only the radiative loss of a perfect absorber with that gap, a film's efficiency would be 9.4%. That counts only direct absorption. With so indirect a gap a real film also absorbs with a phonon's help, as silicon does, and could be far more efficient. That is as uncertain as the absorption near the edge.", "The shift exceeds the gap that it corrects, so the strength of the absorption near the edge is uncertain. Where that absorption is strong, the index is uncertain too, even at long wavelengths. In a magnet one shift for all transitions is crude, and those within an ion's own shell, which colour many such crystals, are missing.", "The remaining notes are on the crystal's structure and ground state.", "The crystal's structure is within 0.1 Å of space group I4_1/amd.", "The crystal's relaxation began in space group I4_1/amd with 12 atoms in the primitive cell, and didn't keep that symmetry.", "In our tests on oxides of tetravalent or pentavalent Cr, so narrow a gap in r²SCAN with a U was typically a quarter of HSE06's. So it may be several times too narrow, though the only one that we could set against measurement was too wide."]}, "run_times": {"this_property": ["HSE06 single point with band energies (12 atoms, 45 k-points, bands at 3 k-points, spin-polarised): 86 s on 16 vCPUs (AMD EPYC).", "r²SCAN+U single point with independent-particle optics, 2 runs (12 atoms, 256 k-points, spin-polarised): 79 s (1 k-point for the optics, 36 empty bands) and 5.6 min (56 empty bands) on 4 vCPUs.", "Together these used 50 vCPU-minutes."]}}